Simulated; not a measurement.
{"formula": "ScMg2Ni", "space_group": "Cmcm", "property": "optical response and colour of a metal", "method": {"name": "r²SCAN", "program": "dft", "known_error": "In our tests on 21 metals, its reflectance near 633 nm missed the measured one by 4 percentage points in the median, but by 19 to 28 in copper, TiN and AuAl₂, and in an earlier test by 38 in VN."}, "notes": ["The spectrum is that of independent particles, without local fields or spin–orbit coupling. The free electrons' damping isn't calculated, but taken as 0.1 eV. The transitions between bands are smeared by 0.1 eV, and their lifetimes, which would smooth peaks and dips, are left out.", "A reflectance is a flat surface's at normal incidence, and the colour is that of its mirror reflection in daylight. They and ε are means over polarisations. The film is free-standing and has that mean ε, and the sunlight is AM1.5G. The sphere is far smaller than the wavelength, and a value for a range is a mean over photon energy. The dip is the lowest clear local minimum from 390 to 750 nm, and its place is only rough.", "The lowest plasmon is taken as the first energy at which ε₁ rises through zero with an ε₂ under 2, or under 5 if that zero is sharp. The strongest peak of energy loss can lie far higher. Over 8 eV ε₁ often grazes zero, so the plasmon can be many eV wide, and another zero could have counted. Its energy hasn't been tested against measurement."], "caution": "The crystal's structure or ground state is in some doubt; see the notes after the results.", "structure": {"cell": {"a": 3.502, "b": 10.128, "c": 8.562}, "sites": [["Sc", "4c", 0, 0.0732, 0.25], ["Mg", "8f", 0, 0.3566, 0.0561], ["Ni", "4c", 0, 0.7528, 0.25]], "relaxed_in": "r²SCAN", "starting_structure": "a guess, made by putting other elements into a known structure and scaling its cell"}, "values": {"unscreened_plasma_energy_of_free_electrons_eV": 4.31, "least_unscreened_plasma_energy_over_polarisations_eV": 4.01, "polarisation_of_plasmon_and_onset": "along c", "lowest_plasmon_eV": 12.15, "interband_onset_eV": null, "reflectance_percent": {"450 nm": 59, "550 nm": 62, "633 nm": 58, "650 nm": 59}, "permittivity_at_633_nm": {"ε1": -4.9, "ε2": 18}, "dip_in_reflectance": {"wavelength_nm": 620, "reflectance_percent": 58}, "interband_ε2": {"0.5 eV": 63, "0.75 eV": 48, "1 eV": 28, "1.25 eV": 27, "1.5 eV": 22, "2 eV": 18, "3 eV": 9.3, "5 eV": 4.6}, "plasmonic_quality_−ε1/ε2_at_633_nm": 0.28, "colour_CIELAB": {"L*": 82, "a*": -4, "b*": 2, "C*": 5}, "sunlight_absorbed_by_an_opaque_piece_percent": 35, "daylight_through_a_10_nm_film_percent": 24, "width_of_hyperbolic_range_eV": 0.0, "absorption_of_a_small_sphere_in_water_um2_per_um3": {"400 to 700 nm": 20, "700 to 1350 nm": 5.6}, "mean_interband_ε2_from_800_to_2500_nm": 35}, "ground_state": {"method": "r²SCAN", "program": "dft", "energy_above_hull_meV_per_atom": 66, "magnetic_order": "none"}, "notes_on_the_results": {"notes": ["The free electrons' plasma energy is 4.31 eV (4.1 along a, 4.0 along b and 4.8 along c). The plasmon is given for light polarised along c, where the crystal conducts best. With the transitions between bands, the lowest plasmon lies at 12.15 eV, where that polarisation's ε₁ rises through zero and ε₂, with the free electrons' part, is 0.51.", "For light polarised along c, the ε₂ of the transitions between bands is already over 1 at 0.3 eV, the lowest energy that is looked at, so no onset is given. A clear window, in which it stays under 1 just above the plasmon, is looked for only where the plasmon lies under 5 eV.", "At 633 nm, depending on the polarisation, it reflects 59% along a, 60% along b and 54% along c, a contrast of 6 points.", "The absorption of a small sphere of it in water has no strong, clear peak between 0.5 and 5 eV, but rises to 116 μm² per μm³ by 5 eV. The sphere's plasmon needs ε₁ near −3.5 and a small ε₂.", "The remaining notes are on the crystal's structure and ground state.", "Another structure of this formula, one from Alexandria in space group I4/mmm, lies 18 meV per atom below the crystal."]}, "run_times": {"this_property": ["r²SCAN single point with independent-particle optics (8 atoms, 432 k-points, 216-point k-mesh for the optics, 116 bands, k·p interpolation between the k-points): 1.9 min on 4 vCPUs (Intel Xeon)."]}}